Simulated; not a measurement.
{"material": "AuAl₂ with Ag on 1 of 7 Au sites", "family": "alloyed compounds of solder joints and wire bonds", "design": {"compound": "AuAl2", "pad_additive": "Ag", "pad_percent": 20, "solder_additive": "none", "solder_percent": 50}, "formula": "Au6AgAl14", "started_from": "a measured structure of the plain compound (Wyckoff, Crystal Structures, volume 1, 1963; Crystallography Open Database 9008999)", "space_group_of_that_start": "Fm-3m", "method": "r²SCAN, at 0 K, with the cell and atoms relaxed and without spin–orbit coupling", "check_against_measurements": {"summary": "For plain compounds the change of volume passed its check against diffraction, where differences between two missed by 1.6 percentage points (root mean square, 106 crystals), or 2.1 for those of Fe and Co (19). So did an additive's effect on it in alloys without Fe or Co, missing by 0.8 in 10 series. The heat was compared with calorimetry on 52 crystals, and on 11 additions, whose effects it missed by 3.7 kJ for each mole of atoms, against a bar of 2.5, and the energy above rivals is unchecked.", "properties": {"change of volume": {"bar": "missed, with an error in an additive's effect of 1.01 percentage points in alloys with Fe or Co, the only ones that missed, against a bar of 1 and 1.7 for predicting no change", "least_change_taken_as_resolved": "2.2 percentage points"}, "heat of reaction": {"bar": "missed, with an error in a change of 11 kJ for each mole of atoms, against a bar of 8 and 27 for predicting no change", "least_change_taken_as_resolved": "11.1 kJ/mol of atoms"}}}, "warnings": "The compound is in the lowest of the ordered structures that were tried, which isn't always the one that is known, and it may form only when hot or under pressure. Most measured compounds of Cu, Ni, Fe and Co give out more heat than is calculated, so a positive heat needn't mean that one doesn't form. The rivals are the elements and a list of binary compounds, calculated in the same way, with no solid solutions or ternary compounds. Phonons aren't tested.", "volume_change_on_forming_from_the_solid_elements_percent": 10.29, "heat_of_formation_kJ_per_mole_of_atoms": -39.84, "energy_above_its_rivals_kJ_per_mole_of_atoms": 0.36, "rivals_lowest_mixture_by_shares_of_the_atoms": {"Al": 0.048, "AgAl": 0.095, "AuAl2": 0.857}, "largest_move_of_an_atom_on_relaxing_angstrom": 0.01, "largest_strain_of_the_cells_shape_percent": 0.1, "passes_the_test_of_stability": true, "test_of_stability": "On relaxing, no atom moves by over 0.6 Å and the cell's shape strains by at most 12%. The crystal also lies at most 5 kJ for each mole of atoms above its rivals, or, if the compound without additives already lies above its own rivals, at most 5 kJ more than that.", "volume_cubic_angstrom_per_atom": 18.135, "density_g_per_cm3": 7.27, "structure_before_relaxing": {"cell_angstrom": [[5.6456, 3.2595, 3.4845], [-5.6456, 3.2595, 3.4845], [0.0, -6.519, 3.4845]], "symbols": ["Ag", "Al", "Al", "Au", "Al", "Al", "Au", "Al", "Al", "Au", "Al", "Al", "Au", "Al", "Al", "Au", "Al", "Al", "Au", "Al", "Al"], "fractional_positions": [[-0.0, 0.0, -0.0], [0.32143, 0.03571, 0.89286], [0.96429, 0.10714, 0.67857], [0.14286, 0.57143, 0.28571], [0.46429, 0.60714, 0.17857], [0.10714, 0.67857, 0.96429], [0.28571, 0.14286, 0.57143], [0.60714, 0.17857, 0.46429], [0.25, 0.25, 0.25], [0.57143, 0.28571, 0.14286], [0.89286, 0.32143, 0.03571], [0.53571, 0.39286, 0.82143], [0.42857, 0.71429, 0.85714], [0.75, 0.75, 0.75], [0.39286, 0.82143, 0.53571], [0.71429, 0.85714, 0.42857], [0.03571, 0.89286, 0.32143], [0.67857, 0.96429, 0.10714], [0.85714, 0.42857, 0.71429], [0.17857, 0.46429, 0.60714], [0.82143, 0.53571, 0.39286]]}, "structure_after_relaxing": {"cell_angstrom": [[5.6246, 3.2474, 3.475], [-5.6246, 3.2474, 3.475], [0.0, -6.4948, 3.475]], "symbols": ["Ag", "Al", "Al", "Au", "Al", "Al", "Au", "Al", "Al", "Au", "Al", "Al", "Au", "Al", "Al", "Au", "Al", "Al", "Au", "Al", "Al"], "fractional_positions": [[0.0, 0.0, -0.0], [0.32234, 0.0358, 0.8924], [0.9642, 0.1076, 0.67766], [0.14273, 0.57129, 0.28588], [0.46452, 0.60736, 0.17907], [0.1076, 0.67766, 0.9642], [0.28588, 0.14273, 0.57129], [0.60736, 0.17907, 0.46452], [0.25081, 0.25081, 0.25081], [0.57129, 0.28588, 0.14273], [0.8924, 0.32234, 0.0358], [0.53548, 0.39264, 0.82093], [0.42871, 0.71412, 0.85727], [0.74919, 0.74919, 0.74919], [0.39264, 0.82093, 0.53548], [0.71412, 0.85727, 0.42871], [0.0358, 0.8924, 0.32234], [0.67766, 0.9642, 0.1076], [0.85727, 0.42871, 0.71412], [0.17907, 0.46452, 0.60736], [0.82093, 0.53548, 0.39264]]}, "additives_sites": "One ordered arrangement, the lowest that the learned potential PET-MAD found on relaxing candidates. It also gave the starting volume.", "unused_percentage": "Where the design's additive is \"none\", nothing is added, and the percentage beside it has no effect.", "run_times": ["search of arrangements with the learned potential PET-MAD (21 atoms): 10 s on 16 vCPUs (Intel Xeon).", "r²SCAN relaxation of the cell, 2 runs (21 atoms): 35 to 59 s each on 16 vCPUs (AMD EPYC).", "r²SCAN bands in the DFT code (21 atoms): 14 s on 16 vCPUs (AMD EPYC)."]}